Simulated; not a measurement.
{"property": "core-level binding energies and their shifts (XPS)", "surface": "α-cristobalite SiO₂(101) with 4.9 single silanols per nm²", "species": "What this step leaves on the surface.", "step": "Next cycle's ligand exchange, on α-cristobalite SiO₂(101) with 4.9 single silanols per nm²: first HfCl₄ binds at O–H and loses Cl as HCl; then H₂O replaces the grafted group's Cl with OH, releasing HCl (three times); and in this step Ti(OMe)₄ monomer binds at the grafted group's O–H and loses OMe as MeOH", "equation": "Hf–O–H* + Ti(OMe)₄ → Hf–O–Ti(OMe)₃* + MeOH", "notation": "A star marks what is bound to the surface. The atoms before a grafted atom count the surface's hydrogens that its ligands have taken, and it may be bonded to more. OMe is methoxo. Ti(OMe)₄ arrives as a monomer. Such compounds can form dimers or chains, and the energies leave out what it takes to part those.", "molecules": ["HfCl₄, hafnium tetrachloride", "H₂O, water", "Ti(OMe)₄, tetramethoxotitanium", "MeOH, methanol"], "series": ["Core levels after a step on α-cristobalite SiO₂(101) with 4.9 single silanols per nm²: first HfCl₄ binds at O–H and loses Cl as HCl; then H₂O replaces the grafted group's Cl with OH, releasing HCl (three times); and in this step TiL₄ binds at the grafted group's O–H and loses L as HL, changing the ligand L", "Core levels after a step on α-cristobalite SiO₂(101) with 4.9 single silanols per nm², at a grafted M–OH: Ti(OMe)₄ monomer binds at O–H and loses OMe as MeOH, changing the hydroxide or amide that is grafted beneath"], "slab": "The slab was cut from the bulk crystal, with two sheets of tetrahedra. Its lowest layers are held at the bulk's places, and their cut bonds are capped with H. Its top was annealed with the learned potential PET-MAD-S 1.6, and r²SCAN+rVV10 then chose among several forms. Here its cell has 70 O, 32 Si, 26 H, Hf, Ti and 3 C in all, on 1.63 nm², which makes 0.61 of the added species per nm².", "definition": "A binding energy is the energy that takes one electron out of that atom's core shell, with the other electrons relaxed and the nuclei held, as in the main line of an X-ray photoelectron spectrum (XPS). It counts from the clean face's vacuum level, with the substrate's own lines held where they are on the clean face, as spectra are aligned in practice. A measured spectrum counts from the sample's Fermi level, and so lies several eV lower, so it's the distances between the lines here, the substrate's included, that compare with one. A shift is this line less the other, so that a positive one is a higher binding energy. Its initial-state part is the change in the depth of the shell's Kohn–Sham level without a hole, and its final-state part is the rest, which is negative where the hole is better screened. Satellites, multiplets and vibrations are left out.", "method": "Plane-wave PAW DFT in VASP 6.6.1, in r²SCAN, HSE06 and PBEsol, all on that one structure, with a cutoff of 450 eV, real-space projectors, Gaussian smearing of 0.05 eV, the Γ point, and the Coulomb kernel cut off across the vacuum. The PAW files are O, Si_GW, H, Hf_sv_GW, Ti_sv and C. Each energy is the difference of two self-consistent total energies, with and without the hole (ΔSCF). The hole is spherical and has no spin, and the rest of the core is frozen. The runs have no spin. The electron leaves the slab. Our own classical correction turns the thin slab, with a hole in every cell, into a thick solid with one hole. It treats the hole as a charge in a layered dielectric (after Komsa and Pasquarello, Phys. Rev. Lett. 110, 095505, 2013), whose permittivity is the slab's own answer to a field in r²SCAN. With a hole the bands' fillings are held, with few or no empty bands, so VASP's warnings of too few bands and of their order are expected. The energy is minimised until a step gains under 3 meV, or for at most 16 steps (twice, if those still gain over 30), in PBEsol from the ground state's orbitals, and then in each other functional from the last one's. That aims at the state which grows out of the ground state, though where the hole pulls an empty level down, electrons can drift into it. Charges are Bader's, from critic2, and count the hole's own. They're only a rough guide to a shift, since a hole makes its atom's basin swell, and the border between two atoms of one element moves easily. So a species' gain of Bader electrons overstates what the hole draws from the slab, most of all where its atom is bonded to the surface. A bond here is a distance within about 0.4 Å of the sum of two covalent radii.", "scale": "The calculation gives only differences, so each functional is made to match one measured line of each element, which no shift depends on: Hf 4f7/2 at 14.2 eV from the Fermi level in hafnium (as given by the X-Ray Data Booklet), with HSE06 made to match r²SCAN on HfCl4 gas instead; Ti 2p3/2 at 453.8 eV from the Fermi level in titanium (as given by the X-Ray Data Booklet), with HSE06 made to match r²SCAN on TiCl4 gas instead; O 1s at 539.9 eV in H2O gas (as given by Ozaki et al., 2016); C 1s at 290.84 eV in CH4 gas (as given by Wang and Chong, 2025); Si 2p3/2 at 107.1 eV in SiH4 gas (our estimate from the 107.3 eV that Ozaki et al., 2016 give for Si 2p, which we take for the doublet's centre). ", "known_errors": "Our lab check was on OH, water and small molecules on oxides, half of them on TiO₂. r²SCAN missed 14 measured shifts between two lines of one element in one sample by 0.30 eV on average, or 11% of their mean size (HSE06 by 0.31 eV and PBEsol by 0.29 eV), and by 1.1 at most, and had the right sign in 14 of the 14 of 0.2 eV or more. It missed 4 distances between lines of unlike elements by 0.34 eV on average, or 0.16% (HSE06 by 0.26 eV and PBEsol by 0.53 eV), and by 0.5 at most. That met our own marks. It had no case like this one, with such a species on this sort of substrate, so these values' errors may be larger. A transition metal's own line in a compound is less sure: r²SCAN missed 6 measured shifts of Ti, Cr, Fe and Co between gases by 0.45 eV on average, or 18% (HSE06 by 0.30 eV). The scale of Hf and Ti is set in a metallic crystal, and carries over to other materials less well. On such scales r²SCAN's binding energies of gases were off from measurements by -0.1 to +0.1 eV for Sn, -1.2 to -0.3 eV for Ti, -1.1 to -0.3 eV for Cr, +0.3 to +0.4 eV for Fe and +0.2 to +0.9 eV for Co (at most 0.3%), and no other element was tested. A distance between such a line and another element's has that error too, and shifts between like compounds should be surer. On the molecules by which we chose the PAW files, r²SCAN's shifts differed on average from those of all-electron PySCF, whose whole core relaxes, by 0.04 eV for Hf (2%; 3 molecules; 0.25 eV in the final-state part alone), 0.09 eV for Ti (3%; 3 molecules; 0.10 eV in the final-state part alone), 0.03 eV for O (2%; 8 molecules; 0.05 eV in the final-state part alone), 0.05 eV for C (1%; 10 molecules; 0.03 eV in the final-state part alone) and 0.18 eV for Si (7%; 6 molecules; 0.11 eV in the final-state part alone). In tests on a few insulators and semiconductors, a line moved by 0.03 eV on average and 0.16 at most with the holes twice as far apart, at the same coverage (21 holes, in PBEsol); by 0.03 eV on average and 0.10 at most with a thicker slab (9 holes, in PBEsol); by 0.01 eV on average and 0.08 at most with a finer k-mesh (15 holes, in PBEsol); by 0.03 eV on average and 0.13 at most with a cutoff of 600 eV and exact projectors (9 holes, in r²SCAN). Between our thin slabs of one compound, the distance of the substrate's own lines from each other varies by up to about 0.4 eV (0.7 in SrTiO₃). No shift of a surface species from a free molecule was checked against measurements, and such a one also has the error of the face's vacuum level. The lines are for this coverage, and include the field of the species in the other cells. In three PBEsol tests outside metals, a quarter of the coverage moved a line by 0.14 to 0.37 eV, or 14 to 27% of the species' change to the vacuum level. A line also depends on its structure: bonds 0.02 Å shorter moved one molecule's Hf 4f by 0.22 eV.", "substrate": {"about": "Its own lines are of a hole on one atom near the clean slab's middle, which is only 4 Å under its outermost atoms, moved by their initial-state shifts to the mean of that element's atoms there.", "binding_energy_eV": {"Si 2p3/2": {"r²SCAN": 108.64, "HSE06": 108.69, "PBEsol": 108.4}, "O 1s": {"r²SCAN": 537.97, "HSE06": 537.95, "PBEsol": 537.94}}, "electronic_permittivity_in_the_slab's_middle_in_r²SCAN": 2.2, "change_of_the_vacuum_level_from_the_clean_face's_in_r²SCAN_eV": -0.86}, "lines": [{"line": "Hf 4f7/2", "atom": "Hf1", "which_is": "Hf in C3H12HfO6Ti, bonded to 3 O, and to 2 O of the surface", "atoms_like_it_with_itself": 1, "bond_lengths_ang": {"O": [1.98, 2.09, 2.12], "surface O": [1.94, 1.99]}, "height_over_the_clean_face's_outermost_heavy_atom_ang": 1.0, "binding_energy_eV": {"r²SCAN": 22.88, "HSE06": 22.92, "PBEsol": 22.48}, "shifts": [{"from": "free HfCl4's Hf bonded to 4 Cl", "eV": {"r²SCAN": -1.39, "HSE06": -1.35, "PBEsol": -1.4}, "initial-state_part_in_r²SCAN_eV": -1.06, "final-state_part_in_r²SCAN_eV": -0.33}], "in_r²SCAN": {"bader_charge_without_and_with_the_hole_e": [2.64, 2.82], "species'_gain_of_bader_electrons_with_the_hole": 0.41, "correction_for_the_hole's_images_already_included_eV": 2.16}}, {"line": "Ti 2p3/2", "atom": "Ti2", "which_is": "Ti in C3H12HfO6Ti, bonded to 5 O", "atoms_like_it_with_itself": 1, "bond_lengths_ang": {"O": [1.78, 1.79, 1.88, 2.01, 2.09]}, "height_over_the_clean_face's_outermost_heavy_atom_ang": 2.3, "binding_energy_eV": {"r²SCAN": 463.53, "HSE06": 463.73, "PBEsol": 463.12}, "shifts": [{"from": "free Ti(OMe)4's Ti bonded to 4 O", "eV": {"r²SCAN": 0.88, "HSE06": 0.91, "PBEsol": 0.81}, "initial-state_part_in_r²SCAN_eV": 1.58, "final-state_part_in_r²SCAN_eV": -0.7}], "in_r²SCAN": {"bader_charge_without_and_with_the_hole_e": [2.27, 2.06], "species'_gain_of_bader_electrons_with_the_hole": 0.12, "correction_for_the_hole's_images_already_included_eV": 2.3}}, {"line": "O 1s", "atom": "O3", "which_is": "O in C3H12HfO6Ti, bonded to C and Ti", "atoms_like_it_with_itself": 1, "bond_lengths_ang": {"C": [1.42], "Ti": [1.88]}, "hydrogen_bonds": ["accepted from O, 1.58 Å from the H"], "height_over_the_clean_face's_outermost_heavy_atom_ang": 1.3, "binding_energy_eV": {"r²SCAN": 537.03, "HSE06": 537.04, "PBEsol": 537.11}, "shifts": [{"from": "the substrate's own line", "eV": {"r²SCAN": -0.94, "HSE06": -0.91, "PBEsol": -0.83}, "initial-state_part_in_r²SCAN_eV": -0.22, "final-state_part_in_r²SCAN_eV": -0.72}, {"from": "free Ti(OMe)4's O bonded to C and Ti", "eV": {"r²SCAN": 0.14, "HSE06": 0.13, "PBEsol": 0.11}, "initial-state_part_in_r²SCAN_eV": 0.84, "final-state_part_in_r²SCAN_eV": -0.7}], "in_r²SCAN": {"bader_charge_without_and_with_the_hole_e": [-1.16, -0.7], "species'_gain_of_bader_electrons_with_the_hole": 0.12, "correction_for_the_hole's_images_already_included_eV": 2.24}}, {"line": "O 1s", "atom": "O4", "which_is": "O in C3H12HfO6Ti, bonded to C and Ti", "atoms_like_it_with_itself": 2, "bond_lengths_ang": {"C": [1.41], "Ti": [1.79]}, "height_over_the_clean_face's_outermost_heavy_atom_ang": 4.0, "binding_energy_eV": {"r²SCAN": 537.44, "HSE06": 537.46, "PBEsol": 537.5}, "shifts": [{"from": "the substrate's own line", "eV": {"r²SCAN": -0.53, "HSE06": -0.49, "PBEsol": -0.45}, "initial-state_part_in_r²SCAN_eV": 0.16, "final-state_part_in_r²SCAN_eV": -0.69}, {"from": "free Ti(OMe)4's O bonded to C and Ti", "eV": {"r²SCAN": 0.54, "HSE06": 0.55, "PBEsol": 0.5}, "initial-state_part_in_r²SCAN_eV": 1.21, "final-state_part_in_r²SCAN_eV": -0.67}], "in_r²SCAN": {"bader_charge_without_and_with_the_hole_e": [-1.12, -0.67], "species'_gain_of_bader_electrons_with_the_hole": 0.1, "range_of_the_like_atoms'_initial-state_shifts_from_this_one_eV": [0.0, 0.13], "correction_for_the_hole's_images_already_included_eV": 2.39}}, {"line": "C 1s", "atom": "C5", "which_is": "C in C3H12HfO6Ti, bonded to 3 H and O", "atoms_like_it_with_itself": 3, "bond_lengths_ang": {"H": [1.09, 1.09, 1.1], "O": [1.41]}, "height_over_the_clean_face's_outermost_heavy_atom_ang": 1.2, "binding_energy_eV": {"r²SCAN": 291.96, "HSE06": 291.99, "PBEsol": 291.86}, "shifts": [{"from": "free Ti(OMe)4's C bonded to 3 H and O", "eV": {"r²SCAN": 0.01, "HSE06": 0.0, "PBEsol": -0.03}, "initial-state_part_in_r²SCAN_eV": 0.81, "final-state_part_in_r²SCAN_eV": -0.8}], "in_r²SCAN": {"bader_charge_without_and_with_the_hole_e": [0.49, -0.56], "species'_gain_of_bader_electrons_with_the_hole": 0.06, "range_of_the_like_atoms'_initial-state_shifts_from_this_one_eV": [-0.31, 0.22], "correction_for_the_hole's_images_already_included_eV": 2.21}}, {"line": "O 1s", "atom": "O6", "which_is": "O in C3H12HfO6Ti, bonded to H, Ti and Hf", "atoms_like_it_with_itself": 2, "bond_lengths_ang": {"H": [0.98], "Ti": [2.01], "Hf": [2.09]}, "hydrogen_bonds": ["donated to O, 1.83 Å from the H"], "height_over_the_clean_face's_outermost_heavy_atom_ang": 1.5, "binding_energy_eV": {"r²SCAN": 537.72, "HSE06": 537.8, "PBEsol": 537.68}, "shifts": [{"from": "the substrate's own line", "eV": {"r²SCAN": -0.25, "HSE06": -0.16, "PBEsol": -0.26}, "initial-state_part_in_r²SCAN_eV": 0.17, "final-state_part_in_r²SCAN_eV": -0.42}, {"from": "free H2O's O bonded to 2 H", "eV": {"r²SCAN": -2.18, "HSE06": -2.1, "PBEsol": -2.22}, "initial-state_part_in_r²SCAN_eV": 0.76, "final-state_part_in_r²SCAN_eV": -2.94}], "in_r²SCAN": {"bader_charge_without_and_with_the_hole_e": [-1.32, -0.81], "species'_gain_of_bader_electrons_with_the_hole": 0.15, "range_of_the_like_atoms'_initial-state_shifts_from_this_one_eV": [0.0, 0.15], "correction_for_the_hole's_images_already_included_eV": 2.22}}, {"line": "O 1s", "atom": "O7", "which_is": "O in C3H12HfO6Ti, bonded to H and Hf", "atoms_like_it_with_itself": 1, "bond_lengths_ang": {"H": [0.96], "Hf": [1.98]}, "hydrogen_bonds": ["accepted from O, 1.77 Å from the H"], "height_over_the_clean_face's_outermost_heavy_atom_ang": 1.6, "binding_energy_eV": {"r²SCAN": 538.05, "HSE06": 538.05, "PBEsol": 538.05}, "shifts": [{"from": "the substrate's own line", "eV": {"r²SCAN": 0.07, "HSE06": 0.1, "PBEsol": 0.1}, "initial-state_part_in_r²SCAN_eV": 0.1, "final-state_part_in_r²SCAN_eV": -0.03}, {"from": "free H2O's O bonded to 2 H", "eV": {"r²SCAN": -1.85, "HSE06": -1.85, "PBEsol": -1.85}, "initial-state_part_in_r²SCAN_eV": 0.69, "final-state_part_in_r²SCAN_eV": -2.54}], "in_r²SCAN": {"bader_charge_without_and_with_the_hole_e": [-1.28, -0.8], "species'_gain_of_bader_electrons_with_the_hole": 0.19, "correction_for_the_hole's_images_already_included_eV": 2.21}}, {"line": "O 1s", "atom": "O8", "which_is": "surface O bonded to Si, and to Hf of the species", "atoms_like_it_with_itself": 1, "bond_lengths_ang": {"Si": [1.6], "species Hf": [1.99]}, "height_over_the_clean_face's_outermost_heavy_atom_ang": 0.1, "binding_energy_eV": {"r²SCAN": 536.83, "HSE06": 536.84, "PBEsol": 536.86}, "shifts": [{"from": "the substrate's own line", "eV": {"r²SCAN": -1.15, "HSE06": -1.11, "PBEsol": -1.08}, "initial-state_part_in_r²SCAN_eV": -0.65, "final-state_part_in_r²SCAN_eV": -0.5}], "in_r²SCAN": {"bader_charge_without_and_with_the_hole_e": [-1.47, -0.82], "correction_for_the_hole's_images_already_included_eV": 2.1}}, {"line": "O 1s", "atom": "O9", "which_is": "surface O bonded to Si, and to Hf of the species", "atoms_like_it_with_itself": 1, "bond_lengths_ang": {"Si": [1.62], "species Hf": [1.94]}, "height_over_the_clean_face's_outermost_heavy_atom_ang": -0.4, "binding_energy_eV": {"r²SCAN": 537.37, "HSE06": 537.37, "PBEsol": 537.36}, "shifts": [{"from": "the substrate's own line", "eV": {"r²SCAN": -0.61, "HSE06": -0.59, "PBEsol": -0.58}, "initial-state_part_in_r²SCAN_eV": 0.0, "final-state_part_in_r²SCAN_eV": -0.61}], "in_r²SCAN": {"bader_charge_without_and_with_the_hole_e": [-1.44, -0.82], "correction_for_the_hole's_images_already_included_eV": 2.09}}], "agreement_of_the_functionals": {"shifts_whose_sign_they_agree_on": 11, "shifts_whose_sign_they_disagree_on": 0, "other_shifts_within_0.1_eV_of_zero_in_one_or_more": 2, "their_mean_span": "0.06 eV, or 8% of the shifts' mean size"}, "clean_face's_top_atoms'_binding_energies_in_r²SCAN_eV": ["O bonded to H and Si, 0.3 Å deep: 538.52", "O bonded to 2 Si, 1.3 Å deep: 538.13", "O bonded to 2 Si, 1.9 Å deep: 538.04", "O bonded to 2 Si, 2.9 Å deep: 537.98"], "structure": {"about": "In Å, with z along the outward normal. The atoms with lines are numbered, and the rest of the species and the slab's nearest atoms follow.", "cell_ang": [[12.857, 0.0, 0.0], [-2.052, 12.692, 0.0], [0.0, 0.0, 24.0]], "atoms": ["Hf1 0.00 0.00 0.00", "Ti2 -0.67 -2.98 1.29", "O3 0.12 -4.38 0.31", "O4 -0.46 -3.49 3.00", "C5 -3.55 -2.84 0.21", "O6 0.79 -1.87 0.47", "O7 -0.33 1.84 0.65", "O8 1.75 0.24 -0.91", "O9 -1.35 -0.26 -1.36", "H 1.46 -2.27 -0.12", "H 0.12 2.47 1.21", "O -1.06 -0.94 1.57", "H -1.93 -0.65 1.86", "C -1.31 -3.70 4.09", "H -0.87 -4.45 4.75", "H -2.30 -4.04 3.77", "H -1.43 -2.77 4.66", "O -2.39 -3.24 0.90", "H -4.40 -3.44 0.54", "H -3.42 -2.99 -0.87", "H -3.76 -1.78 0.39", "C -0.34 -5.72 0.31", "H -1.43 -5.76 0.38", "H 0.10 -6.27 1.16", "H -0.03 -6.20 -0.62", "H 1.36 -4.06 -0.61", "Si 2.12 0.84 -2.34", "Si -1.64 -0.90 -2.82", "H -1.40 2.81 -0.38", "O 2.05 -3.62 -1.21", "O 0.82 1.70 -2.81", "O -2.03 -4.64 -2.32", "O -1.09 0.16 -3.92", "O -0.85 -2.31 -2.90", "O -3.63 -6.34 -0.98", "O 2.37 -0.33 -3.45", "O 3.41 1.82 -2.28", "O -3.19 -1.24 -3.10", "O -2.03 3.34 -0.91", "H -3.41 -7.28 -0.92", "O -4.61 -4.73 -2.76", "O -2.96 4.80 -2.78", "O -0.35 4.90 -2.32", "Si -3.31 -5.62 -2.41", "O -7.08 -3.01 -0.87", "O 0.47 -4.52 -3.18", "O -5.67 -1.40 -2.29", "Si -1.65 3.93 -2.37", "Si 1.98 -4.11 -2.75"]}, "run_times": ["the ground state of a slab in VASP, in PBEsol and then r²SCAN and then HSE06, with its answer to a field (133 atoms): 850 s on 16 vCPUs (AMD EPYC).", "a core hole of a slab in VASP, in PBEsol and then r²SCAN and then HSE06, 9 runs (133 atoms): 596 to 916 s each on 16 vCPUs (AMD EPYC)."]}